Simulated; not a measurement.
{"formula": "La2NiRhO6", "space_group": "C2/m", "property": "band gap", "method": {"name": "HSE06, without phonons or spin–orbit coupling", "program": "dft", "known_error": "In our tests on 44 magnetic insulators of 3d metals, HSE06 missed the measured gap, mostly an edge of absorption, by 0.7 eV on average, and was usually too wide."}, "notes": ["The least direct gap is taken within one spin.", "An atomic sphere holds only a third to three quarters of a 4d or 5d ion's spin.", "Coordinates of k are in the reciprocal axes of the conventional cell.", "The remaining notes are on the crystal's structure and ground state.", "r²SCAN+U can choose the wrong magnetic order, or give one to a crystal that really has none."], "caution": "Some of these results are doubtful; see the notes after them.", "values": {"band_gap_eV": 1.37, "gap_type": "indirect", "valence_top_at": "zone-boundary point k = (1, 0, 0)", "conduction_bottom_at": "zone-boundary point k = (1, 0, −0.5)", "least_direct_gap_eV": 1.41, "least_direct_gap_at": "zone-boundary point k = (1, 0, 0)", "sizes_of_the_largest_moments_within_atomic_spheres_μB": {"Ni": 1.69, "Rh": 0.64, "O": 0.1}}, "structure": {"cell": {"a": 9.726, "b": 5.464, "c": 5.611, "beta": 124.9}, "sites": [["La", "4i", 0.2508, 0, 0.7438], ["Ni", "2a", 0, 0, 0], ["Rh", "2d", 0, 0.5, 0.5], ["O", "4i", 0.2513, 0, 0.1628], ["O", "8j", 0.0512, 0.2509, 0.307]], "relaxed_in": "r²SCAN+U (U = 2.4 eV on Ni)", "starting_structure": "a calculated one from the Open Quantum Materials Database"}, "ground_state": {"method": "r²SCAN+U", "program": "dft", "energy_above_hull_meV_per_atom": 10, "band_gap_eV": 0.0, "magnetic_order": "ferromagnetic", "kind_of_order_is_decided_in_this_method": false}, "notes_on_the_results": {"notes": ["Both edges belong to the minority spin.", "HSE06 can hold up moments and open a false gap in a compound of a 4d or 5d metal that is really a metal, as many ruthenates and molybdates are.", "The structure was relaxed as a metal's, since r²SCAN+U leaves it no gap.", "The remaining notes are on the crystal's structure and ground state.", "The crystal's relaxation began in space group R-3 with 10 atoms in the primitive cell, and didn't keep that symmetry.", "The crystal lies 10 meV per atom above another structure of this formula, one from the Materials Project in space group P2_1/c.", "The magnetic order is undecided, since the lowest states are too close to rank with confidence.", "The crystal comes out as a metal with its U, which suits insulators: a U favours moments, and an order of charges or orbitals that would open a gap can be missed.", "The ground state leaves out spin–orbit coupling, which is strong on Rh, and can change or remove the moments, and with them the order and any gap."]}, "run_times": {"this_property": ["HSE06 single point with band energies, 2 runs (10 atoms, 5×5×5 k-mesh, spin-polarised): 70 s (bands at 7 k-points) and 72 s (bands at 12 k-points) on 16 vCPUs (AMD EPYC)."]}}